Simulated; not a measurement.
{"formula": "In4B6O15", "space_group": "R3", "property": "Seebeck coefficient against doping and temperature", "of": {"carriers": "electrons"}, "method": {"name": "Boltzmann equation at a constant relaxation time, on r²SCAN's bands with spin–orbit coupling", "program": "The DFT code and BoltzTraP2 26.3.1", "known_error": "In our only tests with gaps over 1 eV in r²SCAN, on three oxides and TiCoSb, whose gaps reach 2.2 eV, it fell short of all 14 measured coefficients, typically by a third."}, "notes": ["BoltzTraP2 interpolated the bands from 78 k-points that symmetry leaves distinct, and misses further points near the edges by about 1 meV.", "Each mass is that of one parabolic band with as many electrons and the same conductivity or Seebeck coefficient.", "The values without an axis are for grains of all orientations side by side.", "While one sign of carrier conducts, the coefficient depends on how the relaxation time changes with energy, and not on its length. The second set of values has scattering in proportion to the density of states, which in doped crystals missed measurements by more, nearly always falling short, and sometimes had the wrong sign.", "The highest power factor is sought among the dopings of 10¹⁷ to 10²¹ per cm³ that give the coefficient the carriers' own sign, and leave the Fermi level within 0.5 eV of the gap.", "Doping only moves the Fermi level in the static crystal's bands, which is crude at 10²¹ per cm³. Phonon drag and polarons are left out, and whether the crystal can be so doped or so heated isn't calculated.", "The remaining notes are on the crystal's structure and ground state.", "The gap in r²SCAN is typically 20 to 30% too narrow, by our tests."], "caution": "Some of these results are doubtful; see the notes after them.", "values": {"net_doping_per_cm3": [1e+18, 1e+19, 1e+20, 1e+21], "seebeck_coefficient_microvolt_per_K": {"300 K": [-415, -224, -75, null], "600 K": [-506, -310, -133, null], "900 K": [-560, -362, -177, null]}, "seebeck_coefficient_with_scattering_by_density_of_states_microvolt_per_K": {"300 K": [-365, -179, -49, null], "600 K": [-456, -262, -95, null], "900 K": [-508, -312, -131, null]}, "seebeck_coefficient_by_axis_microvolt_per_K": {"a": {"300 K": [-415, -224, -75, null], "600 K": [-506, -310, -134, null], "900 K": [-560, -363, -177, null]}, "c": {"300 K": [-415, -224, -74, null], "600 K": [-505, -310, -133, null], "900 K": [-559, -362, -176, null]}}, "conductivity_over_relaxation_time_1e18_per_ohm_m_s": {"300 K": [0.051, 0.5, 4.8, null], "600 K": [0.049, 0.49, 4.7, null], "900 K": [0.047, 0.47, 4.6, null]}, "conductivity_over_relaxation_time_by_axis_1e18_per_ohm_m_s": {"a": {"300 K": [0.05, 0.5, 4.8, null], "600 K": [0.049, 0.49, 4.7, null], "900 K": [0.047, 0.47, 4.6, null]}, "c": {"300 K": [0.051, 0.51, 4.9, null], "600 K": [0.049, 0.49, 4.7, null], "900 K": [0.047, 0.47, 4.6, null]}}, "fermi_level_above_the_conduction_band_bottom_eV": {"300 K": [-0.06, 0.01, 0.14, null], "600 K": [-0.17, -0.05, 0.12, null], "900 K": [-0.31, -0.13, 0.09, null]}, "conductivity_mass_in_electron_masses": {"300 K": [0.56, 0.56, 0.58, null], "600 K": [0.58, 0.58, 0.6, null], "900 K": [0.6, 0.6, 0.61, null]}, "seebeck_mass_in_electron_masses": {"300 K": [0.54, 0.55, 0.56, null], "600 K": [0.55, 0.55, 0.56, null], "900 K": [0.56, 0.56, 0.56, null]}, "highest_power_factor_over_relaxation_time_1e10_W_per_m_K2_s": {"300 K": 3.1, "600 K": 8.4, "900 K": 15}, "doping_at_that_power_factor_per_cm3": {"300 K": 4e+19, "600 K": 1e+20, "900 K": 2e+20}, "seebeck_coefficient_at_that_power_factor_microvolt_per_K": {"300 K": -129, "600 K": -136, "900 K": -139}, "gap_of_these_bands_eV": 4.05}, "structure": {"cell": {"a": 13.006, "c": 6.748}, "sites": [["In", "3a", 0, 0, 0], ["In", "9b", 0.0396, 0.7803, 0.0624], ["B", "9b", 0.1783, 0.051, 0.3234], ["B", "9b", 0.1884, 0.7168, 0.3219], ["O", "9b", 0.0447, 0.1476, 0.2064], ["O", "9b", 0.0753, 0.6871, 0.276], ["O", "9b", 0.1483, 0.1262, 0.8433], ["O", "9b", 0.1599, 0.0493, 0.5267], ["O", "9b", 0.1837, 0.7878, 0.9009]], "relaxed_in": "r²SCAN", "starting_structure": "a guess, made by putting other elements into another crystal's structure, and relaxing or resizing it with learned potentials"}, "ground_state": {"method": "r²SCAN", "program": "dft", "energy_above_hull_meV_per_atom": 100, "magnetic_order": "none"}, "notes_on_the_results": {"notes": ["The bands have a gap of 4.05 eV, against a gap of 4.05 eV without spin–orbit coupling.", "Within 0.3 eV of their bottom, the conduction bands have minima at Γ (one valley).", "A null Seebeck coefficient at one doping is where the Fermi level would lie over 0.5 eV beyond the gap, which wasn't calculated."]}, "run_times": {"this_property": ["r²SCAN+SOC single point with band energies, 3 runs (25 atoms, 32 k-points): from 13 s (bands at 3 k-points) to 2.0 min (bands at 87 k-points) on 16 vCPUs (Intel Xeon), summing to 3.8 min.", "BoltzTraP2, band interpolation and Boltzmann transport (25 atoms, 26 bands, 78 irreducible k-points): 8 s on 4 vCPUs (Intel Xeon).", "BoltzTraP2, band interpolation and search for valleys (25 atoms, 26 bands, 78 irreducible k-points): 3 s on 4 vCPUs (Intel Xeon).", "Together these used 62 vCPU-minutes."]}}